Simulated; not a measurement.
{"formula": "Pd5GaAs", "space_group": "P4/mmm", "property": "Seebeck coefficient against doping and temperature", "of": {"carriers": "holes"}, "method": {"name": "Boltzmann equation at a constant relaxation time, on HSE06's bands with spin–orbit coupling, as our own script fitted them to its levels and r²SCAN's", "program": "The DFT code and BoltzTraP2 26.3.1", "known_error": "In our tests on five undoped semimetals at 300 K, it had the wrong sign in two, and missed the measured coefficients by 8 to 79 μV/K, while it gave another, Fe₂VAl, a false gap of about 1 eV. In later tests with the DFT code on ScAs and WSi₂, whose bands overlap by over 1 eV, it had the right signs, and missed their small coefficients by up to 7 μV/K. Our only test on a doped crystal whose bands overlap by over 0.1 eV in r²SCAN was Cu₃SbSe₄, which is really a semiconductor, and there it missed measured coefficients by up to 370 μV/K."}, "notes": ["Each mass is that of one parabolic band with as many holes and the same conductivity or Seebeck coefficient. Those are of the holes alone, and count the undoped crystal's own among them.", "The values without an axis are for grains of all orientations side by side.", "While one sign of carrier conducts, the coefficient depends on how the relaxation time changes with energy, and not on its length. The second set of values has scattering in proportion to the density of states, which in doped crystals missed measurements by more, nearly always falling short, and sometimes had the wrong sign. Among undoped semimetals it had the measured sign in CoSi, NbP, NbAs, TaAs and ScAs, but on r²SCAN's bands not in Fe₂VAl.", "Doping only moves the Fermi level in the static crystal's bands, which is crude at 10²¹ per cm³. Phonon drag and polarons are left out, and whether the crystal can be so doped or so heated isn't calculated."], "caution": "Some of these results are doubtful; see the notes after them.", "values": {"seebeck_coefficient_microvolt_per_K": null}, "structure": {"cell": {"a": 3.957, "c": 6.889}, "sites": [["Pd", "1a", 0, 0, 0], ["Pd", "4i", 0, 0.5, 0.2786], ["Ga", "1c", 0.5, 0.5, 0], ["As", "1b", 0, 0, 0.5]], "relaxed_in": "r²SCAN", "starting_structure": "a calculated one from the Materials Project"}, "ground_state": {"method": "r²SCAN", "program": "dft", "energy_above_hull_meV_per_atom": 0, "magnetic_order": "none"}, "notes_on_the_results": {"notes": ["The interpolation misses further points by about 18 meV, which is more than our check allows. So the figures are only a guide, and aren't counted as this crystal's values.", "The bands are r²SCAN's, corrected by a fit to HSE06's own levels at 66 k-points. Near the edges the fit misses a point that is left out of it by about 28 meV, on average.", "The bands have an overlap of 2.23 eV, against an overlap of 1.72 eV in r²SCAN with spin–orbit coupling. A narrow gap or an overlap can change much with the method, and these results with it.", "Within 0.3 eV of their top, the valence bands have maxima at a point near k = (0, 0, 0.3) (2 valleys). Here k is in the reciprocal axes of the conventional cell. Valleys with a barrier of under 15 meV between them count as one.", "BoltzTraP2 interpolated the bands from 813 k-points that symmetry leaves distinct, and misses further points in and around the overlap by about 18 meV.", "If the real crystal has a gap, even HSE06 may leave it too narrow or closed, since the structure was relaxed without one, which can move the bonds that set it.", "The undoped crystal's own electrons and holes change the coefficient by 10 μV/K or more up to 10²⁰ per cm³ at 300 K, up to 10²¹ at 600 K and up to 10²¹ at 900 K, and the second set's often at heavier doping and lower temperature too. Those values hang on the overlap, and on giving electrons and holes the same relaxation time.", "The undoped values hang on the overlap, and the coefficient above all on the assumption that electrons and holes have the same relaxation time.", "The highest power factor is sought among the dopings of 10¹⁷ to 10²¹ per cm³ that give the coefficient the carriers' own sign, and leave the Fermi level within 0.5 eV of the overlap. At 300, 600 and 900 K it is still rising at one of those limits. At 300, 600 and 900 K its coefficient is under 100 μV/K in size, so the carriers' own conduction of heat would leave a poor thermoelectric."]}, "run_times": {"this_property": ["r²SCAN+SOC single point with band energies, 14 runs (7 atoms, 486 k-points): from 13 s (bands at 4 k-points) to 22 s (bands at 89 k-points) on 16 vCPUs (AMD EPYC), summing to 4.3 min.", "Gaussian-process model of a hybrid's correction to the bands, 5 runs: 1 to 2 s each on 4 vCPUs (AMD EPYC), summing to 9 s.", "HSE06+SOC single point with band energies, 5 runs (7 atoms, 75 k-points, light settings): from 3.7 min (bands at 9 k-points) to 5.5 min (bands at 12 k-points) on 16 vCPUs (AMD EPYC), summing to 24 min.", "BoltzTraP2, band interpolation and Boltzmann transport (7 atoms, 17 bands, 813 irreducible k-points): 39 s on 4 vCPUs (AMD EPYC).", "BoltzTraP2, band interpolation and search for valleys (7 atoms, 17 bands, 813 irreducible k-points): 27 s on 4 vCPUs (AMD EPYC).", "Together these used 7.8 vCPU-hours."]}}